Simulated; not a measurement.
{"formula": "ZrMo2", "space_group": "Fd-3m", "property": "shifts of the vibrations at Γ with pressure", "method": {"name": "harmonic modes at Γ, from force constants by perturbation theory in r²SCAN, in cells with 2% less and more volume, with the shape and atoms relaxed", "program": "The DFT code, with our own scripts for the modes and their slopes", "known_error": "In our only test on a metal, Sb, the slope was nearly twice the measured one, while in 14 insulators without moments, half of 62 measured slopes, all under 10 cm⁻¹ per GPa, were met within 0.4."}, "notes": ["A Grüneisen parameter is −d ln ν/d ln V, and a slope is that times the frequency over the bulk modulus, both at zero pressure and 0 K.", "In our tests on 20 non-magnetic metals in r²SCAN, 1.5 times the k-points along each axis changed the highest line's Grüneisen parameter by 3% or less in 18, and by 10 and 14% in the other two.", "In our tests, two codes' Grüneisen parameters differed by up to 0.15 for lines above 170 cm⁻¹, and mostly by up to 0.4 for those from 90 to 150, and none under 90 was compared.", "The k-points can move a metal's low modes far: in our tests a denser mesh raised one by half in one metal, and made a large imaginary one real in another."], "caution": "Some of these results are doubtful; see the notes after them.", "values": {"highest_mode_slope_cm-1_per_GPa": 3.5, "highest_mode_gruneisen_parameter": 2.15, "least_gruneisen_parameter_of_modes_from_50_cm-1": 0.2, "modes": [{"frequency_cm-1": 171, "symmetry": "T1u", "allowed_in": "infrared", "gruneisen_parameter": 1.61, "slope_cm-1_per_GPa": 1.4, "kinetic_energy_and_motion": "Zr 59%, Mo 41%"}, {"frequency_cm-1": 181, "symmetry": "T2u", "allowed_in": "neither Raman nor infrared", "gruneisen_parameter": 0.2, "slope_cm-1_per_GPa": 0.2, "kinetic_energy_and_motion": "Mo 100%"}, {"frequency_cm-1": 195, "symmetry": "T2g", "allowed_in": "Raman", "gruneisen_parameter": 1.4, "slope_cm-1_per_GPa": 1.4, "kinetic_energy_and_motion": "Zr 100%"}, {"frequency_cm-1": 215, "symmetry": "Eu", "allowed_in": "neither Raman nor infrared", "gruneisen_parameter": 1.71, "slope_cm-1_per_GPa": 1.9, "kinetic_energy_and_motion": "Mo 100%"}, {"frequency_cm-1": 243, "symmetry": "T1u", "allowed_in": "infrared", "gruneisen_parameter": 2.0, "slope_cm-1_per_GPa": 2.5, "kinetic_energy_and_motion": "Mo 91%"}, {"frequency_cm-1": 323, "symmetry": "A2u", "allowed_in": "neither Raman nor infrared", "gruneisen_parameter": 2.15, "slope_cm-1_per_GPa": 3.5, "kinetic_energy_and_motion": "Mo 100%"}], "bulk_modulus_GPa": 196}, "measured": ["Measured: bulk modulus 200.4 GPa (C15, sample with 5% Mo second phase, 0.7% porosity, ultrasonic velocities).", "Measured: bulk modulus 200.4 GPa (C15 Laves, polycrystal, sample with 5% Mo, corrected for porosity, ultrasonic pulse-echo)."], "structure": {"origin_choice": 2, "cell": {"a": 7.597}, "sites": [["Zr", "8a", 0.125, 0.125, 0.125], ["Mo", "16d", 0.5, 0.5, 0.5]], "relaxed_in": "r²SCAN", "starting_structure": "a measured one from the Crystallography Open Database"}, "ground_state": {"method": "r²SCAN", "program": "dft", "energy_above_hull_meV_per_atom": 0, "magnetic_order": "none"}, "notes_on_the_results": {"notes": ["If it's really a metal, free electrons largely hide the infrared lines.", "A separate calculation of its harmonic spectrum, by frozen waves, found no imaginary mode at its own wavevectors.", "The remaining notes are on the crystal's structure and ground state.", "Learned potentials relaxed some other structures of this formula and put them higher, and DFT didn't calculate them, so one may still be lower."]}, "run_times": {"this_property": ["r²SCAN relaxation in a fixed cell, 3 runs (6 atoms, 9×9×9 k-mesh, 1 step): 8 s each on 4 vCPUs (AMD EPYC), summing to 24 s.", "r²SCAN DFPT Γ-point phonons with their ground state, 3 runs (6 atoms, 9×9×9 k-mesh): 83 s to 1.8 min each on 16 vCPUs (AMD EPYC), summing to 4.7 min.", "Together these used 77 vCPU-minutes."]}}